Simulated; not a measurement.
{"formula": "La5RhGe2", "space_group": "Pbam", "property": "magnetic moments under pressure", "method": {"name": "r²SCAN, from cells of slightly less and more volume with the shape and atoms relaxed, at 0 K", "program": "dft", "known_error": "In our tests of r²SCAN on three strongly magnetic metals, the net moment's fall with pressure was within 12% of the measured one in two of them, but three times too small in YFe₂, and in 29 crystals whose d ln m/d ln V was 1 or more, another meta-GGA found no magnetic order in half, and typically differed by a factor of two in the rest."}, "caution": "Some of these results are doubtful; see the notes after them.", "values": {"log_moment_slope_with_log_volume": null, "hydrostatic_bulk_modulus_GPa": 48.9}, "structure": {"cell": {"a": 8.101, "b": 12.753, "c": 4.529}, "sites": [["La", "2a", 0, 0, 0], ["La", "4g", 0.1636, 0.2872, 0], ["La", "4h", 0.1822, 0.5692, 0.5], ["Rh", "2c", 0, 0.5, 0], ["Ge", "4h", 0.0586, 0.8293, 0.5]], "relaxed_in": "r²SCAN", "starting_structure": "a calculated one from the Alexandria database"}, "ground_state": {"method": "r²SCAN", "program": "dft", "energy_above_hull_meV_per_atom": 13, "magnetic_order": "ferromagnetic", "kind_of_order_is_decided_in_this_method": false}, "notes_on_the_results": {"notes": ["With 2% less and more volume (steps of 0.02 in ln V), and the shape and atoms relaxed, in the same magnetic order, the pressure changes by +0.99 and −0.97 GPa, which is a bulk modulus of 48.9 GPa. Each 1% of volume changes a by 0.52%, b by 0.54% and c by −0.05%.", "The integral of the spin density's size, which is 0.11 μB per atom, changes by −8.46% when squeezed and by −0.66% when stretched. Those make no single slope, as where the spin state changes. The squeezed side alone gives a d ln m/d ln V of 4.23 and the stretched side −0.33, and neither counts as a result.", "The remaining notes are on the crystal's structure and ground state.", "The crystal lies 13 meV per atom above another structure of this formula, one built by analogy with a form of Ce₅RhGe₂, in space group Pnma.", "The magnetic order is undecided, since a rougher run with opposed spins, which are slight within the atomic spheres, ended near or below parallel spins and wasn't followed up. DFT often gives a metal weak moments that the real one lacks, so this one's may not be real."]}, "run_times": {"this_property": ["r²SCAN relaxation in a fixed cell, 8 runs (16 atoms, 192 k-points, spin-polarised): from 99 s (3 steps) to 3.0 min (4 steps) on 16 vCPUs (AMD EPYC), summing to 18 min."]}}